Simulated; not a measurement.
{"formula": "Cu2ZrTe3", "space_group": "C2/m", "property": "point defect", "of": {"defect": "N on Te's site", "site": ["Te", "4i", 0.079, 0, 0.8171]}, "method": {"name": "HSE06 supercell at one k-point, with the atoms held where r²SCAN+rVV10 left them after a search in PBEsol, and corrected for its size", "program": "VASP 6.6.1, with our DFT code for the band gap and the permittivities, and pydefect 0.10.1 for the correction", "known_error": "Only two deep acceptors' levels were checked, which were 0.06 and 0.13 eV deeper than measured; those tests had no host whose gap r²SCAN closes."}, "notes": ["A shallow level's depth isn't the hybrid's own, since the model takes its mass and permittivity from the study in r²SCAN.", "The remaining notes are on the crystal's structure and ground state.", "r²SCAN+rVV10 puts Cu's and Ag's filled d levels too high, so such a compound's gap is typically 0.6 to 1.1 eV too narrow, and can close."], "caution": "Some of these results are doubtful; see the notes after them.", "structure": {"cell": {"a": 20.375, "b": 4.062, "c": 7.289, "beta": 98.83}, "sites": [["Cu", "4i", 0.0487, 0, 0.1482], ["Cu", "4i", 0.2857, 0, 0.576], ["Zr", "4i", 0.3539, 0, 0.9493], ["Te", "4i", 0.079, 0, 0.8171], ["Te", "4i", 0.2499, 0, 0.2204], ["Te", "4i", 0.4154, 0, 0.6372]], "relaxed_in": "r²SCAN+rVV10", "starting_structure": "a calculated one from the Materials Project"}, "values": {"host_band_gap_eV": 0.3, "stable_charges": [0, -1], "transition_levels": [{"charges": "0/-1", "above_valence_band_eV": 0.02, "below_conduction_band_eV": 0.28, "kind": "shallow acceptor"}]}, "ground_state": {"method": "r²SCAN+rVV10", "program": "our DFT code", "energy_above_hull_meV_per_atom": 0, "magnetic_order": "none"}, "notes_on_the_results": {"notes": ["Charges from +1 to −1 were calculated, in a supercell of 48 atoms whose images lie 10.9 Å apart. There, at one mean-value k-point, away from Γ, VASP relaxed twelve defect structures with PBEsol, and then, with r²SCAN+rVV10, the best at each charge that the defect held. A relaxation stops, often at its first step in the second functional, once it is predicted to gain under 4 meV more in the first or 8 meV in the second, and that gain is counted. One that runs out of steps may have up to 50 meV left. The size correction (after Kumagai and Oba) uses a static permittivity of 11 to 21 by axis, from our DFT code's perturbation theory with r²SCAN. That functional gives this crystal next to no gap, so the permittivity is a rough one, from a coarse k-mesh that avoids the points of high symmetry, and with the response to a field in HSE06. Of three sites it is on the one that is lowest at a charge of −1, by 1.10 and 1.47 eV in PBEsol. Its other charges were started only there, and on another site its levels may differ.", "VASP then ran HSE06 on two of the defect's structures and on the perfect cell, with the atoms held. Those are the states that were stable in r²SCAN or might become so, and the hybrid hasn't tested any other charge. The valence-band top is the perfect cell's highest level, moved by r²SCAN's step from its k-point to the true top, and the gap of 0.3 eV is HSE06's by our DFT code. Spin–orbit coupling is left out, and may narrow that gap by up to a few tenths of an eV.", "As the Fermi level rises through the gap, the defect's charge goes from 0 to −1. (0/−1) is shallow: no deeper state of its hole was found, and a hydrogen-like model with a calculated band mass of 0.3 free-electron masses binds it by roughly 0.019 eV. No positive state was found to be stable in the gap.", "Counting from the valence-band top, the study from r²SCAN+rVV10's energies, in the same gap, has (0/−1) shallow, about 0.019 eV from the valence-band top by a hydrogen-like model.", "At a charge of −1, it has 2 Zr at 1.99 Å and 2 Cu at 2.01 to 2.83 Å, where Te had 2 Cu at 2.58 to 2.65 Å and 2 Zr at 2.86 Å, and lies 1.0 Å off the site.", "In HSE06 some of the charge is in a band at a charge of 0, so that state is left out.", "These further numbers aren't settled. A state at a charge of 0 isn't counted, since some of the charge is in a band. If it is counted, then by HSE06's own states, at 0 and −1, (0/−1) lies 0.23 eV inside the valence band. The energy of so spread a hole depends on the cell. At its one k-point, the perfect crystal's highest filled level lies 0.44 eV below the valence-band top, and the hole gains up to 0.11 eV by exchange with itself.", "With so narrow a gap in r²SCAN the bands are far from parabolic, so the band mass is rough, and so is a shallow level's depth. Only the nearest neighbours are listed, so longer bonds may be left out.", "In r²SCAN+rVV10 the crystal's bands meet or nearly do, so its step to the valence-band top is rough."]}, "run_times": {"this_property": ["Our DFT code, r²SCAN single point (12 atoms, 36 k-points): 10 s on 4 vCPUs (AMD EPYC).", "Our DFT code, r²SCAN single point (12 atoms, 360 k-points): 16 s on 16 vCPUs (AMD EPYC).", "Our DFT code, r²SCAN single point with band energies, 3 runs (12 atoms, 160 k-points): from 10 s (bands at 21 k-points) to 22 s (bands at 233 k-points) on 16 vCPUs (AMD EPYC), summing to 43 s.", "Our DFT code, r²SCAN single point with band energies (12 atoms, 80 k-points, bands at 4 k-points): 20 s on 4 vCPUs (AMD EPYC).", "Our DFT code, HSE06 single point with band energies, 4 runs (12 atoms, 64 k-points): from 6.2 min (bands at 3 k-points) to 8.2 min (bands at 11 k-points) on 16 vCPUs (AMD EPYC), summing to 30 min.", "Our DFT code, HSE06 single point (12 atoms, 64 k-points): 3.6 min on 16 vCPUs (AMD EPYC).", "Our DFT code, r²SCAN DFPT permittivity and Born charges with their ground state, stopped by an error (12 atoms, 36 k-points): 4.5 min on 16 vCPUs (AMD EPYC).", "Our DFT code, HSE06 DFPT permittivity and Born charges with their ground state (12 atoms, 36 k-points): 46 min on 32 vCPUs (AMD EPYC).", "Our DFT code, r²SCAN DFPT Γ-point phonons with their ground state (12 atoms, 36 k-points): 19 min on 16 vCPUs (AMD EPYC).", "pydefect, finite-size charge corrections, 12 runs: 2 to 4 s each on 4 vCPUs (AMD EPYC), summing to 31 s.", "Its runs, timed or not, include those on the perfect crystal, and the semilocal search for the defect's structures."]}}